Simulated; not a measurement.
{"formula": "Sn2O3", "space_group": "C2/m", "property": "electronic permittivity and Born charges", "method": {"name": "HSE06 perturbation theory, with the ions held, on the structure from r²SCAN+rVV10", "program": "dft", "known_error": "In our tests of HSE06 on 19 crystals without moments, the electronic permittivity was typically 2% from the measured one, and at worst 35% too low."}, "notes": ["The indices and the reflectance, at normal incidence, hold well below the gap and above the vibrations, and the polarisability is by Clausius and Mossotti's relation. A single permittivity is a mean over directions, and the single index and the reflectance follow from the mean electronic permittivity. The principal indices are listed lowest first, and the birefringence is their spread.", "Tensors have x along a and y in the plane of a and b, and a Born tensor is that of the atom at its site's listed position, with a row for each direction of the field. An element's sites are numbered in the structure's order.", "The structure's stability wasn't tested in HSE06.", "The values leave out spin–orbit coupling.", "The remaining notes are on the crystal's structure and ground state.", "The gap in r²SCAN+rVV10 is typically 20 to 30% too narrow, by our tests."], "caution": "Some of these results are doubtful; see the notes after them.", "values": {"electronic_permittivity": 5.03, "refractive_index": 2.24, "principal_refractive_indices": [1.939, 2.245, 2.507], "birefringence": 0.568, "reflectance_below_the_gap": 0.147, "electronic_polarisability_Å3_per_formula_unit": 10.7, "electronic_permittivity_tensor": [[4.68, 0, 0.57], [0, 6.29, 0], [0.57, 0, 4.12]], "born_charges_e": [{"site": "Sn1", "mean": 2.69, "tensor": [[2.91, 0, -0.38], [0, 2.97, 0], [-0.11, 0, 2.2]]}, {"site": "Sn2", "mean": 4.27, "tensor": [[4.12, 0, 0.53], [0, 4.49, 0], [1.06, 0, 4.2]]}, {"site": "O1", "mean": -2.18, "tensor": [[-1.89, 0, 1.0], [0, -2.06, 0], [0.67, 0, -2.59]]}, {"site": "O2", "mean": -2.17, "tensor": [[-1.77, 0, -0.35], [0, -2.26, 0], [-0.29, 0, -2.49]]}, {"site": "O3", "mean": -2.61, "tensor": [[-3.38, 0, -0.8], [0, -3.14, 0], [-1.32, 0, -1.32]]}]}, "structure": {"cell": {"a": 14.534, "b": 3.213, "c": 7.874, "beta": 121.63}, "sites": [["Sn", "4i", 0.1198, 0, 0.359], ["Sn", "4i", 0.3504, 0, 0.1784], ["O", "4i", 0.1342, 0, 0.6418], ["O", "4i", 0.1802, 0, 0.0165], ["O", "4i", 0.4898, 0, 0.7292]], "relaxed_in": "r²SCAN+rVV10", "starting_structure": "a calculated one from the Alexandria database"}, "ground_state": {"method": "r²SCAN+rVV10", "program": "dft", "energy_above_hull_meV_per_atom": 122, "magnetic_order": "none"}, "notes_on_the_results": {"notes": ["Those differ slightly, which adds to the error of any difference between the runs, and can by itself fail a check.", "The field's k-mesh was a little too coarse. So HSE06's response is corrected by two thirds of the change that r²SCAN shows from that mesh to a converged one, since HSE06's electronic permittivity changed by about that share in our tests. Uncorrected, the mean electronic permittivity is 4.92.", "Light that passes straight through the layers has indices of 2.139 and 2.507, which differ by 0.368.", "The remaining notes are on the crystal's structure and ground state.", "Another structure of this formula, one from OQMD in space group R-3, lies 37 meV per atom below the crystal."]}, "run_times": {"this_property": ["HSE06 single point (10 atoms, 36 k-points): 10 s on 16 vCPUs (AMD EPYC).", "HSE06 DFPT permittivity and Born charges with their ground state (10 atoms, 36 k-points): 7.3 min on 16 vCPUs (AMD EPYC).", "r²SCAN DFPT permittivity and Born charges with their ground state (10 atoms, 36 k-points): 36 s on 16 vCPUs (AMD EPYC).", "r²SCAN DFPT permittivity and Born charges with their ground state (10 atoms, 108 k-points, further k-points of its own for the field's response): 27 s on 16 vCPUs (AMD EPYC).", "Together these used 2.3 vCPU-hours."]}}